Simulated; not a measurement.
{"formula": "Zr4CuP", "space_group": "P4/mcc", "property": "electric field gradients and quadrupole couplings", "method": {"name": "r²SCAN", "program": "dft", "known_error": "In our tests on 74 crystals, 83 quadrupole couplings of various elements lay typically 10% from the measured ones, and within 25% four times in five, though small ones can be far off."}, "notes": ["The gradients are for atoms at rest. Vzz is the tensor's principal value of largest size. A coupling is the size of eQVzz/h, for the isotope's tabulated quadrupole moment Q (Stone, IAEA, INDC(NDS)-0833, 2021)."], "caution": "Some of these results are doubtful; see the notes after them.", "values": {"sites": {"Zr": {"Vzz_1e21_V_per_m2": 5.3, "asymmetry": 0.02, "isotope": "91Zr", "quadrupole_coupling_size_MHz": 22.6, "highest_NQR_line_MHz": 6.77}, "Cu": {"Vzz_1e21_V_per_m2": 3.06, "asymmetry": 0.0, "Vzz_axis": "along c (towards a neighbouring Cu)", "isotope": "63Cu", "quadrupole_coupling_size_MHz": 16.3, "highest_NQR_line_MHz": 8.14}, "P": {"Vzz_1e21_V_per_m2": 7.88, "asymmetry": 0.0}}}, "structure": {"cell": {"a": 6.499, "c": 5.356}, "sites": [["Zr", "8m", 0.1599, 0.3466, 0], ["Cu", "2a", 0, 0, 0.25], ["P", "2c", 0.5, 0.5, 0.25]], "relaxed_in": "r²SCAN", "starting_structure": "a calculated one from the Materials Project"}, "ground_state": {"method": "r²SCAN", "program": "dft", "energy_above_hull_meV_per_atom": 65, "magnetic_order": "none"}, "notes_on_the_results": {"notes": ["By Löwdin's projections, Cu's d orbitals hold 9.63 electrons, and dxy + dx²−y² − (dxz + dyz)/2 − dz² is −0.01, with z along the axis of Vzz. These counts move charge from anions to cations, so they compare only between sites with like neighbours, and to about 0.03 electron. A positive imbalance makes Vzz more positive, but uneven p orbitals, which aren't counted, often outweigh it.", "At Zr and P, a coarser mesh of k-points may change the gradient by up to a quarter, or by 0.04 × 10²¹ V/m² where it is small."]}, "run_times": {"this_property": ["r²SCAN single point with electric field gradients (12 atoms, 784 k-points): 11 s on 16 vCPUs (AMD EPYC).", "r²SCAN single point with electric field gradients (12 atoms, 384 k-points): 10 s on 4 vCPUs (AMD EPYC).", "r²SCAN single point (12 atoms, 384 k-points): 15 s on 4 vCPUs (AMD EPYC).", "Together these used 4.6 vCPU-minutes."]}}